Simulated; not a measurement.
{"formula": "Zn2FeSbO6", "space_group": "P2_1/m", "property": "Mössbauer parameters", "of": {"nucleus": "121Sb"}, "method": {"name": "r²SCAN", "program": "dft", "known_error": "In our tests its isomer shifts missed 16 measured ones by 0.5 mm/s on average, and its quadrupole couplings missed 83 measured ones of various elements, three of them Sb's, by 10% in the median."}, "notes": ["The parameters are for atoms at rest. Velocities are for the γ ray of 37.13 keV. They are calculated without the U, on the structure and in the magnetic order that r²SCAN+U gave. The coupling is eQVzz, for the ground level's tabulated quadrupole moment Q of −543 mb (Stone, IAEA, INDC(NDS)-0833, 2021).", "The hyperfine field rests on the calculated magnetic order, leaves out its orbital and dipolar parts, and isn't given as a value. At Sb in Pd₂MnSb it was 15% too large (Phys. Rev. C 13, OSTI 7362589).", "The isomer shift is against InSb, from the density at the nucleus by a straight line that is fitted to the measured shifts of 16 sites. In our tests that line put InSb itself at +0.47 mm/s, and not at zero. How well it ranks similar crystals hasn't been tested.", "Spin–orbit coupling is left out, which can move the gradients at and beside Sb. In our tests it moved some heavy elements' by next to nothing, and Bi's in Bi₂Se₃ by over half.", "The gradients are those of the magnetic state, whose order, uneven filling of the orbitals or slight distortion can give a site a gradient or an asymmetry that the structure's symmetry forbids.", "The remaining notes are on the crystal's structure and ground state.", "In our tests on oxides, the gap in r²SCAN with a U missed measured ones by 0.5 eV on average, and was about as often too wide as too narrow.", "r²SCAN+U can choose the wrong magnetic order, or give one to a crystal that really has none."], "caution": "The crystal's structure or ground state is in some doubt; see the notes after the results.", "structure": {"cell": {"a": 5.196, "b": 7.622, "c": 5.257, "beta": 90.25}, "sites": [["Zn", "2e", 0.0113, 0.25, 0.5526], ["Zn", "2e", 0.5214, 0.25, 0.0185], ["Fe", "2a", 0, 0, 0], ["Sb", "2d", 0.5, 0, 0.5], ["O", "2e", 0.6305, 0.25, 0.4215], ["O", "2e", 0.8881, 0.25, 0.9222], ["O", "4f", 0.1794, 0.0668, 0.3268], ["O", "4f", 0.3333, 0.0668, 0.818]], "relaxed_in": "r²SCAN+U (U = 2.5 eV on Fe)", "starting_structure": "a calculated one from the Alexandria database"}, "values": {"sites": {"Sb": {"isomer_shift_mm_per_s": 7.65, "quadrupole_coupling_mm_per_s": -7.65, "Vzz_1e21_V_per_m2": 17.4, "asymmetry": 0.12, "Vzz_axis": "towards a neighbouring O", "contact_hyperfine_field_T": null}}}, "ground_state": {"method": "r²SCAN+U", "program": "dft", "energy_above_hull_meV_per_atom": 73, "magnetic_order": "antiferromagnetic"}, "notes_on_the_results": {"notes": ["At Sb the calculation gives a contact hyperfine field of size 0.6 T.", "By Löwdin's projections, Sb's valence shell holds 1.01 s and 1.83 p electrons, of which the p orbital along the axis of Vzz holds 0.61 electrons, and the two across it 0.61 each on average. These counts move charge from anions to cations, so they compare only between sites with like neighbours, and to about 0.03 electron. In our tests an imbalance of under 0.2 electron followed the gradient poorly. In a few test crystals an s electron was worth about −19 mm/s of shift, and a p electron +1.", "The remaining notes are on the crystal's structure and ground state.", "Another structure of this formula, one from Alexandria in space group R3, lies 51 meV per atom below the crystal."]}, "run_times": {"this_property": ["r²SCAN single point, 2 runs (40 atoms, spin-polarised): 14 s (3×3×3 k-mesh) and 17 s (96 k-points) on 16 vCPUs (AMD EPYC).", "r²SCAN single point with electric field gradients (40 atoms, 96 k-points, spin-polarised): 41 s on 16 vCPUs (AMD EPYC).", "r²SCAN single point (40 atoms, 96 k-points, spin-polarised): 46 s on 16 vCPUs (AMD EPYC).", "Together these used 31 vCPU-minutes."]}}